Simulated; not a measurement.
{"formula": "Cs3HBr2", "space_group": "P-3m1", "property": "spin–orbit splittings at the band edges", "method": {"name": "r²SCAN with spin–orbit coupling", "program": "dft", "known_error": "In our tests on 11 semiconductors with no atom heavier than tellurium, r²SCAN's split-off energies were typically 5% under the measured ones (in Carrier and Wei, arXiv:cond-mat/0403409), while its gaps are usually too narrow, and its spin splittings have had only one test against measurement (Sakano et al., arXiv:1205.3005)."}, "notes": ["The bands, and so the gap, were made self-consistent with spin–orbit coupling, with no atom moved.", "The crystal has an inversion, which with time reversal keeps every level twofold, so no band's spins are split.", "The remaining notes are on the crystal's structure and ground state.", "The gap in r²SCAN+rVV10 is typically 20 to 30% too narrow, by our tests."], "values": {"r²SCAN_gap_without_the_coupling_eV": 3.49, "r²SCAN_gap_with_the_coupling_eV": 3.49, "valence_top_at": "H", "conduction_bottom_at": "A", "valence_spin_splitting_meV": 0, "valence_spin_splitting_coefficient_α_eV_Å": 0, "conduction_spin_splitting_meV": 0, "conduction_spin_splitting_coefficient_α_eV_Å": 0}, "structure": {"cell": {"a": 4.887, "c": 12.08}, "sites": [["Cs", "1a", 0, 0, 0], ["Cs", "2d", "1/3", "2/3", 0.3647], ["H", "1b", 0, 0, 0.5], ["Br", "2d", "1/3", "2/3", 0.8174]], "relaxed_in": "r²SCAN+rVV10", "starting_structure": "a calculated one from the Open Quantum Materials Database"}, "ground_state": {"method": "r²SCAN+rVV10", "program": "dft", "energy_above_hull_meV_per_atom": 44, "magnetic_order": "none"}, "notes_on_the_results": {"notes": ["Without the coupling, neither edge is a threefold level that lies clear of the other bands, so no split-off energy is given."]}, "run_times": {"this_property": ["r²SCAN single point, 2 runs (6 atoms): 3 s (50 k-points) and 8 s (192 k-points) on 4 vCPUs.", "r²SCAN single point with band energies, 2 runs (6 atoms, 50 k-points): 7 s (bands at 53 k-points) and 7 s (bands at 27 k-points) on 4 vCPUs (Intel Xeon).", "r²SCAN+SOC single point with band energies (6 atoms, 50 k-points, with a search for the band edges over many further k-points): 7 s on 16 vCPUs (Intel Xeon).", "Together these used 3.5 vCPU-minutes."]}}